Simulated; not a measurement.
{"series": "O K edges: perfect cells of amorphous In–Ga oxide (In:Ga = 3:1)", "what_changes": "the cell, or the atom", "about": "These values are gathered from the members' own records, and the series may have further members that aren't given here. A pair of members is compared in the methods that have both. The methods disagree on it if two put it in opposite orders, each by more than any stated margin, and it's otherwise too close to tell if one is within that margin. Signs are counted likewise. A percentage is null where the mean size is within the margin. Agreement between methods doesn't show that they're right.", "quantities": [{"quantity": "the edge of an O drawn at random, in eV", "methods_and_checks": ["Plane-wave PAW DFT in VASP 6.6.1, with the potentials In_d, Ga_d_GW, Zn, O and H, at 450 eV, in a periodic amorphous cell of about 72 metal atoms, made self-consistent at the one k-point (¼, ¼, ¼). Each run begins with a rough one in PBEsol, which in a charged cell gives a BRMIX warning, as it starts from neutral atoms. Every run is a single point at a structure that r²SCAN relaxed in our DFT code, in a cell that a learned potential had quenched. The O K edge is the absorption of X-rays by one O's 1s electron, in the dipole approximation, as the mean of three polarisations. The cell is made self-consistent, without spin, with a whole 1s electron or half of one taken from that O and from the cell, in the meta-GGA r²SCAN or LAK. With that density held, the empty levels are found at four special k-points. A line's energy is its level, plus the cost in total energy of the whole hole in the same functional, plus one constant for each method, which puts crystalline ZnO's highest peak at 537.6 eV, the median of seven published spectra, which span 1.1 eV. Lines are Gaussians, 1 eV wide at half height, and there are no vibrations or excitations of a second electron. Everything is for 528 to 548 eV. The edge is where the cross-section first reaches 0.25 Mb, the mean energy is weighted by it, and a peak is a maximum that stands out by 3% of the highest. An initial-state shift is the depth of r²SCAN's 1s level with no hole, less the mean in the perfect cell. The O were drawn at random. In, Ga and Zn count as bonded to O within 2.65, 2.35 and 2.5 Å, and to H within 2.45, 2.2 and 2.25, and H to O within 1.3. At three sites in r²SCAN with a whole hole, a 3×3×3 mesh in place of the four k-points changed the cross-section by 1% on average, and moved the edge and peaks by at most 0.1 eV, though a faint peak can come or go. No larger cell was tried, and no second code has repeated a spectrum. Six measured peaks of crystalline β-Ga₂O₃, In₂O₃ and Mg(OH)₂ were compared with our nearest ones. On the scale that we had fixed beforehand, from the highest peaks of ZnO and MgO, r²SCAN's with a whole hole were 1.0 eV off on average, or 30% of the peaks' spacing, which misses our bar of 15%. That matched different peaks of MgO, so after seeing the spectra we set the scale here on ZnO alone. On it the miss is 0.5 eV (15%) with a whole hole in either functional, which is no fresh test. Half a hole does as well on the oxides, but gives no separate first peak in the hydroxide. The heights weren't checked, and we found no measured spectrum of a film like these or of a defect."], "members": [{"member": "cell 1, O 116 (In4)", "r²SCAN, whole hole": 532.33, "r²SCAN, half a hole": 532.2, "LAK, whole hole": 532.36}, {"member": "cell 1, O 122 (In4)", "r²SCAN, whole hole": 531.46, "r²SCAN, half a hole": 531.45, "LAK, whole hole": 531.38}, {"member": "cell 1, O 125 (In2Ga)", "r²SCAN, whole hole": 532.05, "r²SCAN, half a hole": 532.0, "LAK, whole hole": 532.01}, {"member": "cell 1, O 155 (In2Ga2)", "r²SCAN, whole hole": 532.64, "r²SCAN, half a hole": 532.53, "LAK, whole hole": 532.61}, {"member": "cell 1, O 156 (In4)", "r²SCAN, whole hole": 531.77, "r²SCAN, half a hole": 531.61, "LAK, whole hole": 531.77}, {"member": "cell 1, O 159 (InGa2)", "r²SCAN, whole hole": 532.64, "r²SCAN, half a hole": 532.6, "LAK, whole hole": 532.6}, {"member": "cell 1, O 167 (In3Ga)", "r²SCAN, whole hole": 531.8, "r²SCAN, half a hole": 531.65, "LAK, whole hole": 531.74}, {"member": "cell 1, O 99 (In4)", "r²SCAN, whole hole": 531.58, "r²SCAN, half a hole": 531.41, "LAK, whole hole": 531.51}, {"member": "cell 2, O 100 (In3Ga)", "r²SCAN, whole hole": 531.77, "r²SCAN, half a hole": 531.63, "LAK, whole hole": 531.7}, {"member": "cell 2, O 165 (InGa2)", "r²SCAN, whole hole": 532.13, "r²SCAN, half a hole": 532.19, "LAK, whole hole": 532.15}, {"member": "cell 2, O 176 (In3)", "r²SCAN, whole hole": 531.3, "r²SCAN, half a hole": 531.11, "LAK, whole hole": 531.25}, {"member": "cell 2, O 76 (InGa2)", "r²SCAN, whole hole": 532.15, "r²SCAN, half a hole": 532.13, "LAK, whole hole": 532.09}, {"member": "cell 2, O 87 (In2Ga)", "r²SCAN, whole hole": 531.93, "r²SCAN, half a hole": 531.87, "LAK, whole hole": 531.87}, {"member": "cell 2, O 88 (InGa2)", "r²SCAN, whole hole": 531.88, "r²SCAN, half a hole": 531.89, "LAK, whole hole": 531.86}, {"member": "cell 2, O 97 (In3)", "r²SCAN, whole hole": 531.11, "r²SCAN, half a hole": 530.93, "LAK, whole hole": 531.1}, {"member": "cell 2, O 99 (In3)", "r²SCAN, whole hole": 531.78, "r²SCAN, half a hole": 531.78, "LAK, whole hole": 531.74}, {"member": "cell 3, O 111 (In2Ga)", "r²SCAN, whole hole": 531.59, "r²SCAN, half a hole": 531.51, "LAK, whole hole": 531.54}, {"member": "cell 3, O 112 (In4)", "r²SCAN, whole hole": 531.68, "r²SCAN, half a hole": 531.52, "LAK, whole hole": 531.65}, {"member": "cell 3, O 123 (In3Ga)", "r²SCAN, whole hole": 532.24, "r²SCAN, half a hole": 532.09, "LAK, whole hole": 532.26}, {"member": "cell 3, O 130 (In3)", "r²SCAN, whole hole": 531.42, "r²SCAN, half a hole": 531.25, "LAK, whole hole": 531.37}, {"member": "cell 3, O 141 (In2Ga)", "r²SCAN, whole hole": 531.61, "r²SCAN, half a hole": 531.49, "LAK, whole hole": 531.59}, {"member": "cell 3, O 171 (In3Ga)", "r²SCAN, whole hole": 532.27, "r²SCAN, half a hole": 532.3, "LAK, whole hole": 532.24}, {"member": "cell 3, O 176 (In2Ga)", "r²SCAN, whole hole": 531.69, "r²SCAN, half a hole": 531.61, "LAK, whole hole": 531.65}, {"member": "cell 3, O 98 (In3Ga)", "r²SCAN, whole hole": 532.46, "r²SCAN, half a hole": 532.44, "LAK, whole hole": 532.43}, {"member": "cell 4, O 115 (InGa2)", "r²SCAN, whole hole": 532.43, "r²SCAN, half a hole": 532.55, "LAK, whole hole": 532.44}, {"member": "cell 4, O 130 (In2Ga)", "r²SCAN, whole hole": 531.49, "r²SCAN, half a hole": 531.38, "LAK, whole hole": 531.48}, {"member": "cell 4, O 150 (In4)", "r²SCAN, whole hole": 531.76, "r²SCAN, half a hole": 531.62, "LAK, whole hole": 531.72}, {"member": "cell 4, O 152 (InGa2)", "r²SCAN, whole hole": 532.37, "r²SCAN, half a hole": 532.37, "LAK, whole hole": 532.33}, {"member": "cell 4, O 157 (In2Ga)", "r²SCAN, whole hole": 531.9, "r²SCAN, half a hole": 531.71, "LAK, whole hole": 531.87}, {"member": "cell 4, O 163 (In3)", "r²SCAN, whole hole": 531.48, "r²SCAN, half a hole": 531.36, "LAK, whole hole": 531.5}, {"member": "cell 4, O 80 (In2Ga)", "r²SCAN, whole hole": 531.96, "r²SCAN, half a hole": 531.91, "LAK, whole hole": 531.92}, {"member": "cell 4, O 84 (In3)", "r²SCAN, whole hole": 531.57, "r²SCAN, half a hole": 531.45, "LAK, whole hole": 531.55}, {"member": "cell 5, O 103 (In3Ga)", "r²SCAN, whole hole": 532.37, "r²SCAN, half a hole": 532.24, "LAK, whole hole": 532.34}, {"member": "cell 5, O 111 (In4)", "r²SCAN, whole hole": 530.9, "r²SCAN, half a hole": 530.86, "LAK, whole hole": 530.85}, {"member": "cell 5, O 127 (In3Ga)", "r²SCAN, whole hole": 532.21, "r²SCAN, half a hole": 532.13, "LAK, whole hole": 532.17}, {"member": "cell 5, O 135 (In4)", "r²SCAN, whole hole": 532.03, "r²SCAN, half a hole": 531.89, "LAK, whole hole": 532.01}, {"member": "cell 5, O 156 (In3)", "r²SCAN, whole hole": 531.61, "r²SCAN, half a hole": 531.47, "LAK, whole hole": 531.59}, {"member": "cell 5, O 160 (In3Ga)", "r²SCAN, whole hole": 531.81, "r²SCAN, half a hole": 531.68, "LAK, whole hole": 531.76}, {"member": "cell 5, O 95 (In3Ga)", "r²SCAN, whole hole": 532.45, "r²SCAN, half a hole": 532.39, "LAK, whole hole": 532.43}, {"member": "cell 5, O 98 (In2Ga)", "r²SCAN, whole hole": 531.96, "r²SCAN, half a hole": 531.9, "LAK, whole hole": 531.89}, {"member": "cell 6, O 109 (In3Ga)", "r²SCAN, whole hole": 531.51, "r²SCAN, half a hole": 531.36, "LAK, whole hole": 531.45}, {"member": "cell 6, O 116 (In2Ga2)", "r²SCAN, whole hole": 532.96, "r²SCAN, half a hole": 532.9, "LAK, whole hole": 532.94}, {"member": "cell 6, O 159 (In2Ga)", "r²SCAN, whole hole": 532.0, "r²SCAN, half a hole": 531.91, "LAK, whole hole": 531.97}, {"member": "cell 6, O 164 (In2Ga2)", "r²SCAN, whole hole": 531.74, "r²SCAN, half a hole": 531.56, "LAK, whole hole": 531.76}, {"member": "cell 6, O 168 (In4)", "r²SCAN, whole hole": 531.46, "r²SCAN, half a hole": 531.27, "LAK, whole hole": 531.4}, {"member": "cell 6, O 175 (InGa2)", "r²SCAN, whole hole": 532.21, "r²SCAN, half a hole": 532.09, "LAK, whole hole": 532.2}, {"member": "cell 6, O 176 (In3Ga)", "r²SCAN, whole hole": 532.22, "r²SCAN, half a hole": 532.1, "LAK, whole hole": 532.17}, {"member": "cell 6, O 83 (In4)", "r²SCAN, whole hole": 531.25, "r²SCAN, half a hole": 531.08, "LAK, whole hole": 531.17}, {"member": "cell 7, O 101 (In2Ga2)", "r²SCAN, whole hole": 532.2, "r²SCAN, half a hole": 532.08, "LAK, whole hole": 532.15}, {"member": "cell 7, O 138 (In2Ga)", "r²SCAN, whole hole": 531.58, "r²SCAN, half a hole": 531.49, "LAK, whole hole": 531.53}, {"member": "cell 7, O 160 (In2Ga2)", "r²SCAN, whole hole": 532.01, "r²SCAN, half a hole": 531.87, "LAK, whole hole": 532.0}, {"member": "cell 7, O 164 (In3)", "r²SCAN, whole hole": 531.2, "r²SCAN, half a hole": 531.12, "LAK, whole hole": 531.18}, {"member": "cell 7, O 80 (In3Ga)", "r²SCAN, whole hole": 532.07, "r²SCAN, half a hole": 531.96, "LAK, whole hole": 532.03}, {"member": "cell 7, O 88 (In3Ga)", "r²SCAN, whole hole": 532.24, "r²SCAN, half a hole": 532.21, "LAK, whole hole": 532.23}, {"member": "cell 7, O 89 (InGa2)", "r²SCAN, whole hole": 532.49, "r²SCAN, half a hole": 532.48, "LAK, whole hole": 532.46}, {"member": "cell 7, O 92 (In3Ga)", "r²SCAN, whole hole": 532.01, "r²SCAN, half a hole": 531.9, "LAK, whole hole": 532.01}, {"member": "cell 8, O 104 (In2Ga)", "r²SCAN, whole hole": 531.84, "r²SCAN, half a hole": 531.75, "LAK, whole hole": 531.84}, {"member": "cell 8, O 111 (In3)", "r²SCAN, whole hole": 531.1, "r²SCAN, half a hole": 530.9, "LAK, whole hole": 531.05}, {"member": "cell 8, O 126 (In3)", "r²SCAN, whole hole": 531.38, "r²SCAN, half a hole": 531.17, "LAK, whole hole": 531.37}, {"member": "cell 8, O 139 (In3Ga)", "r²SCAN, whole hole": 531.92, "r²SCAN, half a hole": 531.75, "LAK, whole hole": 531.86}, {"member": "cell 8, O 161 (In3)", "r²SCAN, whole hole": 531.32, "r²SCAN, half a hole": 531.27, "LAK, whole hole": 531.29}, {"member": "cell 8, O 173 (In3Ga)", "r²SCAN, whole hole": 532.42, "r²SCAN, half a hole": 532.29, "LAK, whole hole": 532.41}, {"member": "cell 8, O 78 (In2Ga2)", "r²SCAN, whole hole": 532.46, "r²SCAN, half a hole": 532.38, "LAK, whole hole": 532.48}, {"member": "cell 8, O 90 (In4)", "r²SCAN, whole hole": 531.76, "r²SCAN, half a hole": 531.57, "LAK, whole hole": 531.72}], "agreement": {"margin": 0.1, "all methods": {"on_each_member's_sign": {"agree": 64, "disagree": 0}, "on_each_pair's_order": {"agree": 1680, "disagree": 0, "too_close_to_tell": 336}}, "r²SCAN, half a hole against r²SCAN, whole hole": {"on_each_member's_sign": {"agree": 64, "disagree": 0}, "on_each_pair's_order": {"agree": 1705, "disagree": 0, "too_close_to_tell": 311}, "mean_difference": -0.0995, "mean_absolute_difference_as_percent_of_the_mean_size": 0.0, "mean_absolute_difference_in_changes_between_members_as_percent_of_their_mean_size": 15.5}, "LAK, whole hole against r²SCAN, whole hole": {"on_each_member's_sign": {"agree": 64, "disagree": 0}, "on_each_pair's_order": {"agree": 1741, "disagree": 0, "too_close_to_tell": 275}, "mean_difference": -0.0303, "mean_absolute_difference_as_percent_of_the_mean_size": 0.0, "mean_absolute_difference_in_changes_between_members_as_percent_of_their_mean_size": 6.0}}}, {"quantity": "the mean energy of an O drawn at random, in eV", "methods_and_checks": ["Plane-wave PAW DFT in VASP 6.6.1, with the potentials In_d, Ga_d_GW, Zn, O and H, at 450 eV, in a periodic amorphous cell of about 72 metal atoms, made self-consistent at the one k-point (¼, ¼, ¼). Each run begins with a rough one in PBEsol, which in a charged cell gives a BRMIX warning, as it starts from neutral atoms. Every run is a single point at a structure that r²SCAN relaxed in our DFT code, in a cell that a learned potential had quenched. The O K edge is the absorption of X-rays by one O's 1s electron, in the dipole approximation, as the mean of three polarisations. The cell is made self-consistent, without spin, with a whole 1s electron or half of one taken from that O and from the cell, in the meta-GGA r²SCAN or LAK. With that density held, the empty levels are found at four special k-points. A line's energy is its level, plus the cost in total energy of the whole hole in the same functional, plus one constant for each method, which puts crystalline ZnO's highest peak at 537.6 eV, the median of seven published spectra, which span 1.1 eV. Lines are Gaussians, 1 eV wide at half height, and there are no vibrations or excitations of a second electron. Everything is for 528 to 548 eV. The edge is where the cross-section first reaches 0.25 Mb, the mean energy is weighted by it, and a peak is a maximum that stands out by 3% of the highest. An initial-state shift is the depth of r²SCAN's 1s level with no hole, less the mean in the perfect cell. The O were drawn at random. In, Ga and Zn count as bonded to O within 2.65, 2.35 and 2.5 Å, and to H within 2.45, 2.2 and 2.25, and H to O within 1.3. At three sites in r²SCAN with a whole hole, a 3×3×3 mesh in place of the four k-points changed the cross-section by 1% on average, and moved the edge and peaks by at most 0.1 eV, though a faint peak can come or go. No larger cell was tried, and no second code has repeated a spectrum. Six measured peaks of crystalline β-Ga₂O₃, In₂O₃ and Mg(OH)₂ were compared with our nearest ones. On the scale that we had fixed beforehand, from the highest peaks of ZnO and MgO, r²SCAN's with a whole hole were 1.0 eV off on average, or 30% of the peaks' spacing, which misses our bar of 15%. That matched different peaks of MgO, so after seeing the spectra we set the scale here on ZnO alone. On it the miss is 0.5 eV (15%) with a whole hole in either functional, which is no fresh test. Half a hole does as well on the oxides, but gives no separate first peak in the hydroxide. The heights weren't checked, and we found no measured spectrum of a film like these or of a defect."], "members": [{"member": "cell 1, O 116 (In4)", "r²SCAN, whole hole": 538.23, "r²SCAN, half a hole": 538.51, "LAK, whole hole": 538.27}, {"member": "cell 1, O 122 (In4)", "r²SCAN, whole hole": 538.43, "r²SCAN, half a hole": 538.48, "LAK, whole hole": 538.39}, {"member": "cell 1, O 125 (In2Ga)", "r²SCAN, whole hole": 538.32, "r²SCAN, half a hole": 538.58, "LAK, whole hole": 538.3}, {"member": "cell 1, O 155 (In2Ga2)", "r²SCAN, whole hole": 538.36, "r²SCAN, half a hole": 538.68, "LAK, whole hole": 538.32}, {"member": "cell 1, O 156 (In4)", "r²SCAN, whole hole": 538.28, "r²SCAN, half a hole": 538.48, "LAK, whole hole": 538.29}, {"member": "cell 1, O 159 (InGa2)", "r²SCAN, whole hole": 538.42, "r²SCAN, half a hole": 538.84, "LAK, whole hole": 538.4}, {"member": "cell 1, O 167 (In3Ga)", "r²SCAN, whole hole": 538.77, "r²SCAN, half a hole": 538.95, "LAK, whole hole": 538.76}, {"member": "cell 1, O 99 (In4)", "r²SCAN, whole hole": 538.43, "r²SCAN, half a hole": 538.57, "LAK, whole hole": 538.44}, {"member": "cell 2, O 100 (In3Ga)", "r²SCAN, whole hole": 538.05, "r²SCAN, half a hole": 538.26, "LAK, whole hole": 538.02}, {"member": "cell 2, O 165 (InGa2)", "r²SCAN, whole hole": 538.39, "r²SCAN, half a hole": 538.74, "LAK, whole hole": 538.37}, {"member": "cell 2, O 176 (In3)", "r²SCAN, whole hole": 538.4, "r²SCAN, half a hole": 538.43, "LAK, whole hole": 538.39}, {"member": "cell 2, O 76 (InGa2)", "r²SCAN, whole hole": 538.53, "r²SCAN, half a hole": 538.91, "LAK, whole hole": 538.49}, {"member": "cell 2, O 87 (In2Ga)", "r²SCAN, whole hole": 537.93, "r²SCAN, half a hole": 538.22, "LAK, whole hole": 537.87}, {"member": "cell 2, O 88 (InGa2)", "r²SCAN, whole hole": 538.3, "r²SCAN, half a hole": 538.57, "LAK, whole hole": 538.27}, {"member": "cell 2, O 97 (In3)", "r²SCAN, whole hole": 538.02, "r²SCAN, half a hole": 538.12, "LAK, whole hole": 538.05}, {"member": "cell 2, O 99 (In3)", "r²SCAN, whole hole": 538.01, "r²SCAN, half a hole": 538.25, "LAK, whole hole": 537.96}, {"member": "cell 3, O 111 (In2Ga)", "r²SCAN, whole hole": 538.62, "r²SCAN, half a hole": 538.83, "LAK, whole hole": 538.6}, {"member": "cell 3, O 112 (In4)", "r²SCAN, whole hole": 538.18, "r²SCAN, half a hole": 538.21, "LAK, whole hole": 538.16}, {"member": "cell 3, O 123 (In3Ga)", "r²SCAN, whole hole": 538.54, "r²SCAN, half a hole": 538.84, "LAK, whole hole": 538.55}, {"member": "cell 3, O 130 (In3)", "r²SCAN, whole hole": 537.99, "r²SCAN, half a hole": 538.01, "LAK, whole hole": 537.96}, {"member": "cell 3, O 141 (In2Ga)", "r²SCAN, whole hole": 537.95, "r²SCAN, half a hole": 538.1, "LAK, whole hole": 537.92}, {"member": "cell 3, O 171 (In3Ga)", "r²SCAN, whole hole": 538.09, "r²SCAN, half a hole": 538.34, "LAK, whole hole": 538.07}, {"member": "cell 3, O 176 (In2Ga)", "r²SCAN, whole hole": 538.56, "r²SCAN, half a hole": 538.77, "LAK, whole hole": 538.53}, {"member": "cell 3, O 98 (In3Ga)", "r²SCAN, whole hole": 538.1, "r²SCAN, half a hole": 538.41, "LAK, whole hole": 538.09}, {"member": "cell 4, O 115 (InGa2)", "r²SCAN, whole hole": 538.74, "r²SCAN, half a hole": 539.15, "LAK, whole hole": 538.7}, {"member": "cell 4, O 130 (In2Ga)", "r²SCAN, whole hole": 538.56, "r²SCAN, half a hole": 538.81, "LAK, whole hole": 538.56}, {"member": "cell 4, O 150 (In4)", "r²SCAN, whole hole": 538.2, "r²SCAN, half a hole": 538.33, "LAK, whole hole": 538.19}, {"member": "cell 4, O 152 (InGa2)", "r²SCAN, whole hole": 538.87, "r²SCAN, half a hole": 539.19, "LAK, whole hole": 538.85}, {"member": "cell 4, O 157 (In2Ga)", "r²SCAN, whole hole": 538.61, "r²SCAN, half a hole": 538.79, "LAK, whole hole": 538.58}, {"member": "cell 4, O 163 (In3)", "r²SCAN, whole hole": 538.06, "r²SCAN, half a hole": 538.23, "LAK, whole hole": 538.07}, {"member": "cell 4, O 80 (In2Ga)", "r²SCAN, whole hole": 538.54, "r²SCAN, half a hole": 538.76, "LAK, whole hole": 538.49}, {"member": "cell 4, O 84 (In3)", "r²SCAN, whole hole": 538.26, "r²SCAN, half a hole": 538.4, "LAK, whole hole": 538.24}, {"member": "cell 5, O 103 (In3Ga)", "r²SCAN, whole hole": 538.28, "r²SCAN, half a hole": 538.55, "LAK, whole hole": 538.26}, {"member": "cell 5, O 111 (In4)", "r²SCAN, whole hole": 538.08, "r²SCAN, half a hole": 538.13, "LAK, whole hole": 538.05}, {"member": "cell 5, O 127 (In3Ga)", "r²SCAN, whole hole": 538.27, "r²SCAN, half a hole": 538.57, "LAK, whole hole": 538.26}, {"member": "cell 5, O 135 (In4)", "r²SCAN, whole hole": 538.35, "r²SCAN, half a hole": 538.55, "LAK, whole hole": 538.34}, {"member": "cell 5, O 156 (In3)", "r²SCAN, whole hole": 538.32, "r²SCAN, half a hole": 538.48, "LAK, whole hole": 538.28}, {"member": "cell 5, O 160 (In3Ga)", "r²SCAN, whole hole": 538.52, "r²SCAN, half a hole": 538.72, "LAK, whole hole": 538.5}, {"member": "cell 5, O 95 (In3Ga)", "r²SCAN, whole hole": 538.42, "r²SCAN, half a hole": 538.71, "LAK, whole hole": 538.4}, {"member": "cell 5, O 98 (In2Ga)", "r²SCAN, whole hole": 538.58, "r²SCAN, half a hole": 538.81, "LAK, whole hole": 538.56}, {"member": "cell 6, O 109 (In3Ga)", "r²SCAN, whole hole": 538.34, "r²SCAN, half a hole": 538.4, "LAK, whole hole": 538.33}, {"member": "cell 6, O 116 (In2Ga2)", "r²SCAN, whole hole": 538.28, "r²SCAN, half a hole": 538.68, "LAK, whole hole": 538.27}, {"member": "cell 6, O 159 (In2Ga)", "r²SCAN, whole hole": 538.46, "r²SCAN, half a hole": 538.71, "LAK, whole hole": 538.4}, {"member": "cell 6, O 164 (In2Ga2)", "r²SCAN, whole hole": 538.58, "r²SCAN, half a hole": 538.82, "LAK, whole hole": 538.62}, {"member": "cell 6, O 168 (In4)", "r²SCAN, whole hole": 538.18, "r²SCAN, half a hole": 538.17, "LAK, whole hole": 538.14}, {"member": "cell 6, O 175 (InGa2)", "r²SCAN, whole hole": 538.89, "r²SCAN, half a hole": 539.17, "LAK, whole hole": 538.89}, {"member": "cell 6, O 176 (In3Ga)", "r²SCAN, whole hole": 538.87, "r²SCAN, half a hole": 539.16, "LAK, whole hole": 538.88}, {"member": "cell 6, O 83 (In4)", "r²SCAN, whole hole": 538.2, "r²SCAN, half a hole": 538.25, "LAK, whole hole": 538.18}, {"member": "cell 7, O 101 (In2Ga2)", "r²SCAN, whole hole": 538.22, "r²SCAN, half a hole": 538.52, "LAK, whole hole": 538.2}, {"member": "cell 7, O 138 (In2Ga)", "r²SCAN, whole hole": 538.57, "r²SCAN, half a hole": 538.79, "LAK, whole hole": 538.56}, {"member": "cell 7, O 160 (In2Ga2)", "r²SCAN, whole hole": 538.59, "r²SCAN, half a hole": 538.81, "LAK, whole hole": 538.58}, {"member": "cell 7, O 164 (In3)", "r²SCAN, whole hole": 538.06, "r²SCAN, half a hole": 538.14, "LAK, whole hole": 538.02}, {"member": "cell 7, O 80 (In3Ga)", "r²SCAN, whole hole": 538.55, "r²SCAN, half a hole": 538.84, "LAK, whole hole": 538.55}, {"member": "cell 7, O 88 (In3Ga)", "r²SCAN, whole hole": 538.21, "r²SCAN, half a hole": 538.49, "LAK, whole hole": 538.22}, {"member": "cell 7, O 89 (InGa2)", "r²SCAN, whole hole": 538.89, "r²SCAN, half a hole": 539.2, "LAK, whole hole": 538.83}, {"member": "cell 7, O 92 (In3Ga)", "r²SCAN, whole hole": 538.16, "r²SCAN, half a hole": 538.41, "LAK, whole hole": 538.16}, {"member": "cell 8, O 104 (In2Ga)", "r²SCAN, whole hole": 538.28, "r²SCAN, half a hole": 538.53, "LAK, whole hole": 538.28}, {"member": "cell 8, O 111 (In3)", "r²SCAN, whole hole": 538.41, "r²SCAN, half a hole": 538.51, "LAK, whole hole": 538.4}, {"member": "cell 8, O 126 (In3)", "r²SCAN, whole hole": 538.42, "r²SCAN, half a hole": 538.54, "LAK, whole hole": 538.42}, {"member": "cell 8, O 139 (In3Ga)", "r²SCAN, whole hole": 538.5, "r²SCAN, half a hole": 538.7, "LAK, whole hole": 538.49}, {"member": "cell 8, O 161 (In3)", "r²SCAN, whole hole": 538.46, "r²SCAN, half a hole": 538.59, "LAK, whole hole": 538.47}, {"member": "cell 8, O 173 (In3Ga)", "r²SCAN, whole hole": 538.48, "r²SCAN, half a hole": 538.8, "LAK, whole hole": 538.48}, {"member": "cell 8, O 78 (In2Ga2)", "r²SCAN, whole hole": 538.88, "r²SCAN, half a hole": 539.24, "LAK, whole hole": 538.91}, {"member": "cell 8, O 90 (In4)", "r²SCAN, whole hole": 538.19, "r²SCAN, half a hole": 538.35, "LAK, whole hole": 538.18}], "agreement": {"margin": 0.1, "all methods": {"on_each_member's_sign": {"agree": 64, "disagree": 0}, "on_each_pair's_order": {"agree": 1353, "disagree": 11, "too_close_to_tell": 652}}, "r²SCAN, half a hole against r²SCAN, whole hole": {"on_each_member's_sign": {"agree": 64, "disagree": 0}, "on_each_pair's_order": {"agree": 1383, "disagree": 9, "too_close_to_tell": 624}, "mean_difference": 0.217, "mean_absolute_difference_as_percent_of_the_mean_size": 0.0, "mean_absolute_difference_in_changes_between_members_as_percent_of_their_mean_size": 41.7}, "LAK, whole hole against r²SCAN, whole hole": {"on_each_member's_sign": {"agree": 64, "disagree": 0}, "on_each_pair's_order": {"agree": 1512, "disagree": 0, "too_close_to_tell": 504}, "mean_difference": -0.0152, "mean_absolute_difference_as_percent_of_the_mean_size": 0.0, "mean_absolute_difference_in_changes_between_members_as_percent_of_their_mean_size": 8.8}}}]}